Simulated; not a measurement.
{"material": "amorphous Zr₇₅Hf₁₉Al₆ oxide", "family": "amorphous high-κ oxides", "design": {"base": "Zr", "second": "Hf", "second_percent": 19, "third": "Al", "third_percent": 6, "fourth": null, "fourth_percent": 0, "nitrogen": 0}, "nominal_atomic_percent": {"Al": 2.02, "Hf": 6.4, "O": 66.33, "Zr": 25.25}, "method": "One cell of this glass, which learned potentials quenched from the melt and DFT then relaxed. One cell's values scatter about the glass's. Springs kept the hot anions from pairing. So fast a quench leaves more disorder than a real glass has, and the composition may really crystallise or unmix. VASP then calculated the cells in r²SCAN+rVV10 at one k-point, without spin. A cell counts as relaxed if no force is over 0.15 eV/Å. A learned potential proposes how the ions follow a strain or a field, and directions in which it slides are pinned. That can leave one cell's modulus a fifth too high. The moduli are Voigt's averages, an upper bound. Neighbours are counted within 1.32 times the cation's usual distance to its three nearest anions, and their means are over the cations. The mean bond length averages each kind of bond's median. The formation energy is from the elements' crystals and molecules, whose runs had their own cutoff and k-meshes, with no correction. The electrons' responses are plain r²SCAN's. The spectrum is of independent electrons on a finer mesh, with the empty bands raised by HSE06's shift. Tauc's line is fitted where α is 30,000 to 200,000 per cm, and no gap is given where it ends well below the cells' lowest transitions. The index is at 633 nm, from ε∞ in a finite field, with that spectrum's dispersion.", "check_against_measurements": {"summary": "Against measurements on dense films and bulk glasses of oxides and oxynitrides, this method's mean error, and its root-mean-square error in a change, were: density 1% low and 5% (45 cases); Young's modulus 18% low and 21% (29 cases); index 1% high and 3% (34 cases); dielectric constant κ 3% low and 37% (76 cases); Tauc gap 13% low and 23% (31 cases, and 1 with no value). Over amorphous materials of all sorts, they were 1% high and 2% for 50 bond lengths, and 1% high and 13% for 53 coordination numbers. No formation energy or thermal conductivity was compared.", "properties": {"density": {"bar": "met", "least_change_taken_as_resolved": "12%"}, "Young's modulus": {"bar": "missed, with an error in a change of 21% (23% among films), against a bar of 11% and 64% for predicting no change", "least_change_taken_as_resolved": "26%"}, "refractive index": {"bar": "missed, with an error in a change of 4.1% among films, against a bar of 3.5% and 19% for predicting no change", "least_change_taken_as_resolved": "7%"}, "dielectric constant κ": {"bar": "missed, with an error in a change of 37% (45% among films), against a bar of 15% and 90% for predicting no change", "least_change_taken_as_resolved": "57%"}, "Tauc gap": {"bar": "missed, with an error in a change of 23%, against a bar of 9% and 39% for predicting no change", "least_change_taken_as_resolved": "26%"}, "mean bond length": {"bar": "missed, with an error in a change of 2.7% among films, against a bar of 2% and 22% for predicting no change", "least_change_taken_as_resolved": "4%"}, "mean coordination number": {"bar": "missed, with an error in a change of 13% (15% among films), against a bar of 10% and 69% for predicting no change", "least_change_taken_as_resolved": "17%"}}}, "known_limit": "In the comparison with measurements, five of nine films with much La or Zr had a calculated κ of 1.6 to 1.8 times the measured one, though two of LaLuO₃ had a third too little. So a rise in κ that comes from adding either may not be real.", "atoms_in_the_cell": {"Al": 2, "Hf": 7, "O": 67, "Zr": 25}, "density_g_per_cm3": 6.379, "youngs_modulus_gpa": 145.628, "mean_coordination": 6.588, "mean_bond_length_angstrom": 2.126, "formation_energy_ev_per_atom": -3.649, "bulk_modulus_gpa": 133.721, "shear_modulus_gpa": 55.225, "failures": [], "structure_from_the_learned_potential": {"cubic_cell_side_angstrom": 10.683, "positions_angstrom": {"Al": [[3.234, 9.011, 4.481], [4.226, 1.786, 4.381]], "Hf": [[8.872, 7.87, 1.743], [8.646, 10.112, 6.525], [3.094, 6.845, 2.48], [7.555, 1.805, 0.997], [5.294, 10.386, 6.259], [8.134, 4.857, 0.241], [0.034, 4.671, 7.915]], "O": [[9.304, 0.8, 7.898], [1.417, 4.089, 6.515], [8.493, 2.85, 10.112], [7.249, 6.264, 1.469], [7.002, 10.592, 5.157], [3.036, 8.968, 6.331], [8.975, 0.879, 1.998], [3.138, 7.744, 8.709], [2.188, 6.996, 0.619], [4.47, 0.736, 10.626], [8.326, 8.197, 5.792], [6.356, 7.839, 8.203], [10.503, 7.022, 8.492], [4.79, 9.778, 8.182], [4.987, 5.812, 8.735], [2.594, 2.42, 4.757], [3.428, 4.876, 3.129], [2.722, 1.031, 8.646], [10.627, 0.815, 10.611], [3.827, 1.751, 2.538], [9.15, 3.365, 7.486], [9.752, 9.301, 3.004], [2.403, 10.108, 0.915], [5.371, 3.12, 4.087], [3.723, 4.08, 0.455], [6.898, 0.214, 7.544], [9.245, 3.591, 1.636], [0.869, 1.454, 2.802], [6.371, 0.48, 2.18], [4.216, 10.592, 4.344], [5.795, 2.947, 9.086], [1.307, 9.584, 8.93], [10.087, 4.759, 9.912], [4.567, 6.36, 1.058], [5.456, 6.622, 3.373], [7.23, 0.704, 10.061], [4.131, 8.691, 2.589], [9.398, 5.67, 6.591], [5.508, 8.352, 5.648], [2.018, 2.284, 0.492], [9.454, 3.42, 4.475], [6.61, 3.622, 1.262], [7.538, 8.629, 0.399], [1.595, 9.228, 3.68], [1.04, 3.977, 3.872], [7.353, 5.044, 4.041], [1.082, 6.456, 3.282], [3.167, 7.208, 4.471], [9.431, 0.565, 4.87], [7.245, 8.567, 3.048], [1.687, 5.43, 9.197], [4.991, 9.025, 0.071], [1.067, 6.77, 5.942], [0.92, 1.246, 6.511], [6.757, 5.869, 6.462], [0.954, 4.428, 1.395], [3.973, 5.486, 6.316], [0.002, 9.186, 6.295], [7.806, 5.74, 9.207], [9.667, 6.123, 1.143], [4.447, 1.59, 6.272], [8.537, 9.004, 8.366], [0.676, 2.781, 8.831], [3.49, 3.57, 8.22], [10.501, 8.535, 0.675], [6.776, 3.079, 6.705], [9.246, 6.787, 3.642]], "Zr": [[5.881, 7.807, 1.51], [3.466, 5.79, 10.043], [4.631, 7.402, 7.25], [7.012, 7.055, 4.625], [8.181, 4.237, 5.838], [0.075, 2.986, 0.148], [4.327, 10.638, 1.835], [2.307, 5.383, 5.049], [8.006, 10.504, 3.418], [8.261, 7.051, 7.774], [6.718, 9.541, 9.323], [5.712, 4.597, 2.861], [0.126, 8.029, 4.447], [0.262, 1.998, 4.66], [7.648, 2.093, 8.379], [0.503, 10.379, 1.591], [3.296, 9.819, 9.597], [0.415, 6.615, 10.432], [0.458, 0.748, 8.601], [1.344, 8.195, 7.409], [3.782, 2.472, 9.95], [5.296, 4.262, 7.504], [2.572, 2.326, 6.867], [2.343, 3.176, 2.337], [10.17, 4.912, 2.935]]}}, "structure_relaxed_by_dft": {"cubic_cell_side_angstrom": 10.662, "positions_angstrom": {"Al": [[3.287, 8.965, 4.47], [4.216, 1.81, 4.394]], "Hf": [[8.851, 7.853, 1.738], [8.646, 10.1, 6.512], [3.055, 6.848, 2.474], [7.562, 1.811, 1.0], [5.29, 10.386, 6.259], [8.102, 4.842, 0.215], [0.015, 4.677, 7.884]], "O": [[9.303, 0.81, 7.869], [1.373, 4.055, 6.487], [8.487, 2.842, 10.088], [7.218, 6.248, 1.446], [6.996, 10.591, 5.155], [3.028, 8.929, 6.316], [8.983, 0.854, 1.982], [3.145, 7.72, 8.693], [2.163, 6.977, 0.605], [4.477, 0.731, 10.631], [8.28, 8.189, 5.8], [6.353, 7.841, 8.162], [10.446, 6.999, 8.463], [4.776, 9.775, 8.167], [4.986, 5.812, 8.722], [2.599, 2.466, 4.787], [3.412, 4.877, 3.11], [2.721, 1.023, 8.656], [10.611, 0.813, 10.587], [3.816, 1.77, 2.554], [9.129, 3.358, 7.463], [9.753, 9.282, 3.005], [2.405, 10.091, 0.925], [5.373, 3.13, 4.095], [3.709, 4.076, 0.483], [6.894, 0.213, 7.536], [9.205, 3.558, 1.63], [0.885, 1.443, 2.808], [6.37, 0.512, 2.199], [4.204, 10.596, 4.348], [5.788, 2.949, 9.084], [1.306, 9.54, 8.917], [10.056, 4.752, 9.882], [4.529, 6.364, 1.056], [5.444, 6.608, 3.365], [7.232, 0.703, 10.049], [4.132, 8.684, 2.622], [9.365, 5.66, 6.55], [5.469, 8.356, 5.601], [2.012, 2.276, 0.48], [9.429, 3.408, 4.461], [6.59, 3.614, 1.25], [7.522, 8.61, 0.397], [1.63, 9.17, 3.658], [1.029, 3.962, 3.84], [7.362, 5.036, 4.002], [1.068, 6.433, 3.264], [3.165, 7.163, 4.47], [9.435, 0.565, 4.862], [7.233, 8.554, 3.036], [1.665, 5.445, 9.147], [4.974, 9.005, 0.08], [1.075, 6.724, 5.939], [0.942, 1.218, 6.501], [6.716, 5.855, 6.431], [0.931, 4.429, 1.372], [3.955, 5.448, 6.312], [0.002, 9.145, 6.28], [7.775, 5.709, 9.155], [9.62, 6.096, 1.138], [4.438, 1.602, 6.284], [8.538, 8.998, 8.362], [0.691, 2.779, 8.794], [3.475, 3.59, 8.243], [10.473, 8.51, 0.671], [6.756, 3.056, 6.694], [9.22, 6.789, 3.632]], "Zr": [[5.861, 7.793, 1.507], [3.446, 5.778, 10.01], [4.631, 7.381, 7.222], [6.999, 7.044, 4.604], [8.146, 4.215, 5.811], [0.074, 2.979, 0.126], [4.324, 10.634, 1.865], [2.316, 5.335, 5.032], [8.008, 10.488, 3.42], [8.255, 7.051, 7.748], [6.71, 9.528, 9.318], [5.697, 4.596, 2.84], [0.152, 8.002, 4.432], [0.287, 2.013, 4.67], [7.645, 2.076, 8.358], [0.495, 10.371, 1.603], [3.294, 9.787, 9.6], [0.389, 6.603, 10.41], [0.471, 0.726, 8.588], [1.355, 8.154, 7.392], [3.795, 2.465, 9.949], [5.296, 4.252, 7.501], [2.56, 2.336, 6.897], [2.34, 3.191, 2.305], [10.116, 4.893, 2.927]]}}, "run_times": ["melt and quench on the learned potential PET-MAD-S 1.6 (with VASP's single points, to correct its pressure), 6 runs (98 to 101 atoms): 6,489 to 8,730 s each on 4 vCPUs (AMD EPYC).", "r²SCAN+rVV10 relaxation in VASP, 6 runs (98 to 101 atoms): 194 to 548 s each on 16 vCPUs (AMD EPYC, Intel Xeon).", "r²SCAN response to a field in VASP, 4 runs (98 to 101 atoms): 1,049 to 1,848 s each on 16 vCPUs (AMD EPYC, Intel Xeon).", "r²SCAN+rVV10 force constants in VASP, 4 runs (98 to 101 atoms): 303 to 694 s each on 16 vCPUs (AMD EPYC, Intel Xeon).", "r²SCAN+rVV10 elastic constants in VASP, 6 runs (98 to 101 atoms): 587 to 2,072 s each on 16 vCPUs (AMD EPYC, Intel Xeon).", "HSE06 levels in VASP, 4 runs (98 to 101 atoms): 265 to 450 s each on 16 vCPUs (AMD EPYC, Intel Xeon).", "r²SCAN optical spectrum in VASP, 4 runs (98 to 101 atoms): 324 to 689 s each on 16 vCPUs (AMD EPYC, Intel Xeon)."]}